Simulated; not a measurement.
{"formula": "NbNi4Al3", "space_group": "R-3m", "property": "plasma frequency and Fermi velocity", "method": {"name": "r²SCAN", "program": "The DFT code and BoltzTraP2 26.3.1", "known_error": "In our tests on 28 metals, its plasma frequencies missed the measured ones by 13% in the median and were mostly too high, most of all in the magnets Fe and FeSn, at 1.7 and 2.6 times the measured."}, "notes": ["BoltzTraP2 interpolated the bands from 512 irreducible k-points. The sums over the Fermi surface are at 300 K, without spin–orbit coupling. The plasma frequency is Drude's, unscreened. All electrons are taken to have one mean free path λ, which isn't calculated. Correlations that make electrons heavier are left out."], "structure": {"cell": {"a": 4.108, "c": 20.565}, "sites": [["Nb", "3a", 0, 0, 0], ["Ni", "6c", 0, 0, 0.1252], ["Ni", "6c", 0, 0, 0.38], ["Al", "3b", 0, 0, 0.5], ["Al", "6c", 0, 0, 0.2483]], "relaxed_in": "r²SCAN", "starting_structure": "a calculated one from the Alexandria database"}, "values": {"plasma_frequency_eV": 3.41, "rms_fermi_velocity_1e5_m_per_s": 3.05, "resistivity_times_mean_free_path_1e-16_ohm_m2": 14.0, "lowest_plasma_frequency_eV": 3.26, "highest_plasma_frequency_eV": 3.69, "resistivity_times_mean_free_path_along_best_axis_1e-16_ohm_m2": 11.9, "resistivity_times_mean_free_path_along_worst_axis_1e-16_ohm_m2": 15.3}, "ground_state": {"method": "r²SCAN", "program": "dft", "energy_above_hull_meV_per_atom": 54, "magnetic_order": "none"}, "notes_on_the_results": {"notes": ["The plasma frequency is 3.26 eV in the ab plane and 3.69 along c, with a root mean square of 3.41. On their own k-mesh, these sums have 0.60 states per eV and atom at the Fermi level.", "The resistivity times λ is 15.3 × 10⁻¹⁶ Ω m² in the ab plane and 11.9 along c, with a harmonic mean of 14.0."]}, "run_times": {"this_property": ["r²SCAN single point with band energies, 2 runs (8 atoms, 500 k-points): 19 s (bands at 213 k-points) and 24 s (bands at 98 k-points) on 4 vCPUs (Intel Xeon).", "r²SCAN single point with band energies, 3 runs (8 atoms, 500 k-points): from 11 s (bands at 512 k-points) to 13 s (bands at 320 k-points) on 16 vCPUs (Intel Xeon), summing to 36 s.", "BoltzTraP2, band interpolation and Boltzmann transport, 3 runs (8 atoms, 5 bands): from 5 s (98 irreducible k-points) to 7 s (512 irreducible k-points) on 4 vCPUs (AMD EPYC), summing to 18 s.", "Together these used 14 vCPU-minutes."]}}